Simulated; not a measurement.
{"formula": "BaLa2Ag2In2", "space_group": "R-3m", "property": "optical response and colour of a metal", "method": {"name": "r²SCAN", "program": "dft", "known_error": "In our tests on 21 metals, its reflectance near 633 nm missed the measured one by 4 percentage points in the median, but by 19 to 28 in copper, TiN and AuAl₂, and in an earlier test by 38 in VN."}, "notes": ["The spectrum is that of independent particles, without local fields or spin–orbit coupling. The free electrons' damping isn't calculated, but taken as 0.1 eV. The transitions between bands are smeared by 0.1 eV, and their lifetimes, which would smooth peaks and dips, are left out.", "A reflectance is a flat surface's at normal incidence, and the colour is that of its mirror reflection in daylight. They and ε are means over polarisations. The film is free-standing and has that mean ε, and the sunlight is AM1.5G. The sphere is far smaller than the wavelength, and a value for a range is a mean over photon energy.", "r²SCAN puts the filled d bands of Ag too high, so any transitions from them begin too low, in a true metal by some tenths of an eV. r²SCAN misplaces the f levels of La, so the transitions from or to them are unreliable.", "The lowest plasmon is taken as the first energy at which ε₁ rises through zero with an ε₂ under 2, or under 5 if that zero is sharp. The strongest peak of energy loss can lie far higher. Over 8 eV ε₁ often grazes zero, so the plasmon can be many eV wide, and another zero could have counted. Its energy hasn't been tested against measurement."], "structure": {"cell": {"a": 5.017, "c": 30.148}, "sites": [["Ba", "3a", 0, 0, 0], ["La", "6c", 0, 0, 0.1291], ["Ag", "6c", 0, 0, 0.4134], ["In", "6c", 0, 0, 0.2514]], "relaxed_in": "r²SCAN", "starting_structure": "a calculated one from the Alexandria database"}, "values": {"unscreened_plasma_energy_of_free_electrons_eV": 2.23, "least_unscreened_plasma_energy_over_polarisations_eV": 2.05, "polarisation_of_plasmon_and_onset": "across c", "lowest_plasmon_eV": 10.48, "interband_onset_eV": null, "reflectance_percent": {"450 nm": 51, "550 nm": 54, "633 nm": 55, "650 nm": 56}, "permittivity_at_633_nm": {"ε1": -2.2, "ε2": 19}, "interband_ε2": {"0.5 eV": 36, "0.75 eV": 25, "1 eV": 22, "1.25 eV": 20, "1.5 eV": 24, "2 eV": 18, "3 eV": 9.3, "5 eV": 4.9}, "plasmonic_quality_−ε1/ε2_at_633_nm": 0.12, "colour_CIELAB": {"L*": 78, "a*": -1, "b*": 3, "C*": 3}, "sunlight_absorbed_by_an_opaque_piece_percent": 47, "daylight_through_a_10_nm_film_percent": 27, "width_of_hyperbolic_range_eV": 0.0, "absorption_of_a_small_sphere_in_water_um2_per_um3": {"400 to 700 nm": 20, "700 to 1350 nm": 5.0}, "mean_interband_ε2_from_800_to_2500_nm": 24}, "ground_state": {"method": "r²SCAN", "program": "dft", "energy_above_hull_meV_per_atom": 87, "magnetic_order": "none"}, "notes_on_the_results": {"notes": ["The free electrons' plasma energy is 2.23 eV (2.3 across c and 2.1 along c). The plasmon is given for light polarised across c, where the crystal conducts best. That polarisation's ε₁ first rises through zero at 0.38 eV, but with an ε₂ of 43 that is too damped to count as a plasmon. The lowest zero that is sharp, or has little loss, is the plasmon at 10.48 eV.", "For light polarised across c, the ε₂ of the transitions between bands is already over 1 at 0.3 eV, the lowest energy that is looked at, so no onset is given. A clear window, in which it stays under 1 just above the plasmon, is looked for only where the plasmon lies under 5 eV.", "At 633 nm, by axis, ε is −4.2 + 21i across c and 1.8 + 16i along c. Depending on the polarisation, it reflects 59% across c and 48% along c, a contrast of 11 points.", "Between 0.5 and 5 eV, a small sphere of it in water absorbs with its most prominent peak at 3.48 eV, where its cross-section for each volume is 49 μm² per μm³ and ε is −0.92 + 6.2i for the polarisation that absorbs most. By 5 eV that cross-section has risen further, to 94. The sphere's plasmon needs ε₁ near −3.5 and a small ε₂.", "From 1.76 eV to 2.37 eV, ε₁ is negative for one polarisation and positive for another, and that is the widest of several such stretches. But to count as hyperbolic it has to be larger in size than ε₂ in both, and no such range is 0.05 eV wide. Within that stretch it comes nearest at 2.14 eV, where ε is −4.3 + 18i across c and 3.8 + 16i along c."]}, "run_times": {"this_property": ["r²SCAN single point with independent-particle optics (7 atoms, 338 k-points, 169-point k-mesh for the optics, 138 bands, k·p interpolation between the k-points): 1.7 min on 4 vCPUs (Intel Xeon)."]}}